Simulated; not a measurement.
{"title": "On β-ZrF₄(100), one Zr atom takes 4 NH₂ in exchange for the surface's halide", "sort": "ligand exchange", "process": "A model of a step in thermal atomic layer etching. Materials and reagents are varied systematically, so this pair needn't be a known or workable etch.", "surface": "β-ZrF₄(100). The reacting atom is one of the top Zr atoms, chosen for its low coordination. It starts with 6 F as neighbours, of which 1 F is terminal.", "notation": "Each energy is that of its equation's right side less the left, so it's negative where energy is released. What isn't in square brackets is a gas.", "series": [{"series": "On fluorides and fluorinated surfaces, a metal atom takes 4 NH₂ in exchange for the surface's halide", "what_changes": "the surface", "here": "β-ZrF₄(100)"}, {"series": "On β-ZrF₄(100), one Zr atom takes 4 of an anionic ligand in exchange for the surface's halide", "what_changes": "the ligand", "here": "NH₂"}, {"series": "On β-ZrF₄(100), one Zr atom takes one NH₂ after another", "what_changes": "their number", "here": 4}, {"series": "On fluorides and fluorinated surfaces, a metal atom takes as many NH₂ as its valence", "what_changes": "the surface", "here": "β-ZrF₄(100)"}], "method": {"slab": "The slab was cut from the crystal, at r²SCAN+rVV10's lattice, as a stoichiometric and nonpolar one whose ending the learned potential PET-MAD chose. Both its sides were relaxed in r²SCAN+rVV10 before its lowest atoms were held. For this record DFT relaxed all but the 54 held atoms of the slab's 160 (Zr₃₂F₁₂₈), in a periodic cell of 12.59 by 12.59 Å at 75° (1.54 nm²) that is 32.5 Å high.", "dft": "Plane-wave PAW DFT in our DFT code, with a cutoff of 570 eV (around which the plane waves fade out), the Γ point alone, Gaussian smearing of 0.02 eV and a dipole correction. Each gas is one molecule in a box, at the same cutoff. Structures were converged on r²SCAN+rVV10's own forces, to 0.03 eV/Å unless a doubt says otherwise, by our optimiser, in which a learned potential only chooses the next point. Each energy is then a single point with a search for lower electronic states, magnetic ones included. The values in HSE06-D3(BJ), rev-vdW-DF2, RPBE and ωB97M-V are such single points on r²SCAN+rVV10's structures, and not those methods' own minima or saddles. RPBE has no dispersion term, so can put a state that dispersion binds, as it does a large adsorbed molecule, far too high.", "search": "Each changed surface was searched with the potential PET-MAD-S 1.6, learned from r²SCAN without spin, with D3(BJ) added, in 432 to 480 relaxations from random starts, short hot dynamics, ligands placed anew and hops of anions. Only forms in which every ligand is whole and bonded to the reacting atom, and no other metal atom has moved by over 1.6 Å, were counted. Those counts include a deeper search, from new starts and with more moves of anions, for the surface with 3 NH₂ on its Zr atom and 3 F fewer, the surface with 4 NH₂ on its Zr atom and 4 F fewer and the surface without its Zr atom and 4 F. The vacancy was also searched without the limit on moves, which gained 0.1 eV at most. Molecules' shapes and spins were searched with the learned potential OrbMol-v2. DFT relaxed the lowest one or few of each, and its own lowest is given. A lower form may exist.", "crystal": "The bulk crystal is ZrF₄ in the space group C2/c, relaxed in r²SCAN+rVV10, with a 3×3×4 mesh of k-points."}, "known_errors": ["This sort missed our check against the temperatures at which chlorosilanes and TiCl₄ begin to etch fluoride powders, which tests only an order. Over 17 cases, the energy of an atom's whole removal from one flat face in r²SCAN+rVV10 put 28 of 38 like pairs (74%) in the measured order, where the mark was 75% and chance gives 50%. Those cases rest on seven slabs, and no other ligand or sort of surface was tested.", "A search with twice the effort and another seed led DFT to a form of one of the changed surfaces over 0.1 eV lower in 11 of 46 repeated cases (by up to 1.33 eV). Those repeats were made without any deeper search. On halides, slabs with 1.5 to 2.1 times the atoms changed 12 cases' energies by 0.076 eV on average (2.1% of their mean size), and by at most 0.22. VASP, on the same structures and where it found the same total moments, changed 26 cases' energies by 0.035 eV on average (1.3% of their mean size), and by at most 0.18. A finer k-mesh changed 24 cases' energies by 0.007 eV on average (0.2% of their mean size), and by at most 0.08.", "With two or more ligands on the atom, one search alone can miss a far lower form. ", "Molecules and crystals passed our check of the changes between like cases, against measured or tabulated enthalpies, which include the vibrations that these energies lack. r²SCAN+rVV10's mean errors, with their shares of the enthalpies' mean size, were 0.17 eV (5%) for 19 sublimations of halides, 0.10 eV (9%) for 13 gaseous dimers and adducts, 0.31 eV (33%) for 9 gas reactions that each exchange two to four F for Cl (half of it from InF₃ alone) and 0.33 eV (35%) for 4 reactions that form gaseous acetylacetonates. In the first two groups its values mostly lie above the enthalpies. On r²SCAN+rVV10's structures the four shares were 4, 8, 50 and 52% in HSE06-D3(BJ); 11, 10, 39 and 46% in rev-vdW-DF2; 43, 42, 41 and 53% in RPBE; 4, 5, 35 and 24% in ωB97M-V.", "Energies are electronic ones, extrapolated to no smearing, with no zero-point, thermal or entropy terms and no spin–orbit coupling. They hold for this slab and coverage, and the slab's size wasn't varied for this case.", "These are differences between minima. No barrier was calculated, nor any decomposition of the ligands, and each gas is the one written molecule, though some would condense or form larger ones."], "values": [{"quantity": "energy to take up the last ligand from its acid", "definition": "[the surface with 3 NH₂ on its Zr atom and 3 F fewer] + NH₃ → [the surface with 4 NH₂ on its Zr atom and 4 F fewer] + HF", "eV": {"r²SCAN+rVV10": 1.27, "HSE06-D3(BJ)": 1.17, "rev-vdW-DF2": 1.24, "RPBE": 1.52, "ωB97M-V": 1.24}, "agreement": "The 4 methods with dispersion agree on the sign, and span 0.10 eV, or 8% of r²SCAN+rVV10's value. RPBE, without dispersion, has the same sign as r²SCAN+rVV10."}, {"quantity": "energy for the atom to leave with its ligands", "definition": "[the surface with 4 NH₂ on its Zr atom and 4 F fewer] → [the surface without its Zr atom and 4 F] + Zr(NH₂)₄", "eV": {"r²SCAN+rVV10": 4.62, "HSE06-D3(BJ)": 4.36, "rev-vdW-DF2": 3.72, "RPBE": 1.25, "ωB97M-V": 4.64}, "agreement": "The 4 methods with dispersion agree on the sign, and span 0.92 eV, or 20% of r²SCAN+rVV10's value. RPBE, without dispersion, has the same sign as r²SCAN+rVV10."}, {"quantity": "energy for the atom to leave as its plain halide", "definition": "[the starting surface] → [the surface without its Zr atom and 4 F] + ZrF₄", "eV": {"r²SCAN+rVV10": 3.45, "HSE06-D3(BJ)": 3.1, "rev-vdW-DF2": 2.56, "RPBE": 0.65, "ωB97M-V": 3.49}, "agreement": "The 4 methods with dispersion agree on the sign, and span 0.93 eV, or 27% of r²SCAN+rVV10's value. RPBE, without dispersion, has the same sign as r²SCAN+rVV10."}, {"quantity": "energy of the whole removal from this site", "definition": "[the starting surface] + 4 NH₃ → [the surface without its Zr atom and 4 F] + Zr(NH₂)₄ + 4 HF", "eV": {"r²SCAN+rVV10": 8.74, "HSE06-D3(BJ)": 8.07, "rev-vdW-DF2": 7.69, "RPBE": 5.93, "ωB97M-V": 8.6}, "agreement": "The 4 methods with dispersion agree on the sign, and span 1.05 eV, or 12% of r²SCAN+rVV10's value. RPBE, without dispersion, has the same sign as r²SCAN+rVV10."}, {"quantity": "energy of the whole removal from the bulk crystal", "definition": "[one Zr atom's share of the bulk crystal] + 4 NH₃ → Zr(NH₂)₄ + 4 HF", "eV": {"r²SCAN+rVV10": 7.89, "HSE06-D3(BJ)": 7.26, "rev-vdW-DF2": 7.01, "RPBE": 5.66, "ωB97M-V": 7.73}, "agreement": "The 4 methods with dispersion agree on the sign, and span 0.88 eV, or 11% of r²SCAN+rVV10's value. RPBE, without dispersion, has the same sign as r²SCAN+rVV10."}], "notes": ["In the search for the surface with 3 NH₂ on its Zr atom and 3 F fewer, the learned potential met a form 0.78 eV below its own lowest, in which a ligand broke up or bonded to another atom than a metal's, and which DFT didn't calculate. That form was passed over, so the state may be metastable.", "In the search for the surface with 4 NH₂ on its Zr atom and 4 F fewer, the learned potential met a form 0.86 eV below its own lowest, in which a ligand broke up or bonded to another atom than a metal's, and which DFT didn't calculate. That form was passed over, so the state may be metastable."], "states": {"about": "All of these are r²SCAN+rVV10's, unless a key names another method. An atom's number is its place in the cell, and a bonded neighbour is any atom within about 1.3 times the sum of the covalent radii. A slab's gap and edges are those of the whole thin slab at its k-points, surface states and underside included, so they aren't the material's own. Where a molecule has no bound empty level, its LUMO is a state of its box. The dipole is the whole cell's, and is positive where its positive end is on top. Numbers differ from state to state. Positions are those of the reacting atom, its ligands and their bonded neighbours, or of the atoms around a vacancy, with the vacuum along +z.", "each": [{"state": "the starting surface", "formula": "Zr₃₂F₁₂₈", "bonded_neighbours_Å": {"Zr25": "F143 1.87, F133 2.02, F110 2.03, F119 2.04, F124 2.05, F116 2.12"}, "bonds_that_tie_it_to_the_surface_Å": {"Zr25": [2.02, 2.03, 2.04, 2.05, 2.12]}, "bader_charges_e": {"Zr25": 2.88}, "gap_eV": {"r²SCAN+rVV10": 5.56, "HSE06-D3(BJ)": 7.06}, "band_edges_from_the_vacuum_eV": {"r²SCAN+rVV10": {"highest_filled": -10.82, "lowest_empty": -5.26}, "HSE06-D3(BJ)": {"highest_filled": -11.98, "lowest_empty": -4.92}}, "dipole_e_Å": 0.01, "positions_Å": "Zr25 15.18 11.83 17.91; F110 17.09 11.22 18.23; F116 15.98 12.85 16.23; F119 13.26 11.81 17.20; F124 15.23 10.32 16.52; F133 14.82 13.74 18.44; F143 14.66 11.03 19.52"}, {"state": "the surface with 3 NH₂ on its Zr atom and 3 F fewer", "formula": "Zr₃₂N₃H₆F₁₂₅", "other_starts_relaxed_by_dft_lie_higher_by_eV": [0.17, 0.19, 0.28], "bonded_neighbours_Å": {"Zr25": "N164 2.01, N161 2.22, N158 2.22, F140 2.09, F122 2.09, F115 2.18"}, "bonds_that_tie_it_to_the_surface_Å": {"Zr25": [2.09, 2.09, 2.18]}, "ligands'_bonds_to_metal_atoms_Å": ["NH₂: N158–Zr21 2.29, N158–Zr25 2.22", "NH₂: N161–Zr24 2.31, N161–Zr25 2.22", "NH₂: N164–Zr25 2.01"], "rise_from_its_starting_place_Å": 0.02, "bader_charges_e": {"Zr25": 2.69, "N158": -1.36, "N161": -1.33, "N164": -1.32, "sum over the ligands": -1.64}, "gap_eV": {"r²SCAN+rVV10": 3.01, "HSE06-D3(BJ)": 4.06}, "dipole_e_Å": 0.6}, {"state": "the surface with 4 NH₂ on its Zr atom and 4 F fewer", "formula": "Zr₃₂N₄H₈F₁₂₄", "other_starts_relaxed_by_dft_lie_higher_by_eV": [0.03, 0.12, 0.12], "bonded_neighbours_Å": {"Zr25": "N157 2.01, N160 2.22, N163 2.24, N166 2.25, F122 2.10, F115 2.20"}, "bonds_that_tie_it_to_the_surface_Å": {"Zr25": [2.1, 2.2]}, "ligands'_bonds_to_metal_atoms_Å": ["NH₂: N157–Zr25 2.01", "NH₂: N160–Zr23 2.23, N160–Zr25 2.22", "NH₂: N163–Zr24 2.32, N163–Zr25 2.24", "NH₂: N166–Zr21 2.26, N166–Zr25 2.25"], "rise_from_its_starting_place_Å": 0.08, "bader_charges_e": {"Zr25": 2.66, "N157": -1.32, "N160": -1.35, "N163": -1.33, "N166": -1.37, "sum over the ligands": -2.23}, "gap_eV": {"r²SCAN+rVV10": 3.05, "HSE06-D3(BJ)": 4.09}, "band_edges_from_the_vacuum_eV": {"r²SCAN+rVV10": {"highest_filled": -7.54, "lowest_empty": -4.49}, "HSE06-D3(BJ)": {"highest_filled": -8.22, "lowest_empty": -4.13}}, "dipole_e_Å": 0.64, "positions_Å": "Zr21 18.65 9.64 18.00; Zr23 11.22 11.23 17.06; Zr24 13.92 15.72 17.97; Zr25 15.24 11.82 17.98; F115 16.29 12.96 16.42; F122 15.27 10.49 16.36; N157 14.44 10.72 19.46; H158 14.88 10.07 20.10; H159 13.44 10.67 19.60; N160 13.22 12.23 17.16; H161 13.36 12.57 16.21; H162 12.90 13.04 17.70; N163 15.13 13.91 18.78; H164 16.08 14.27 18.86; H165 14.79 13.88 19.75; N166 17.29 11.28 18.77; H167 17.11 10.97 19.72; H168 17.91 12.09 18.86"}, {"state": "NH₃", "formula": "NH₃", "bonded_neighbours_Å": {"H1": "N2 1.01"}, "bader_charges_e": {"H1": 0.35, "N2": -1.05}}, {"state": "HF", "formula": "HF", "bonded_neighbours_Å": {"H1": "F2 0.92"}, "bader_charges_e": {"H1": 0.72, "F2": -0.72}}, {"state": "the surface without its Zr atom and 4 F", "formula": "Zr₃₁F₁₂₄", "other_starts_relaxed_by_dft_lie_higher_by_eV": [0.0, 0.06, 0.11, 0.2], "bonded_neighbours_Å": {"F121": "Zr27 1.91", "F129": "Zr24 1.89", "F109": "Zr21 1.89", "Zr24": "F139 1.89, F129 1.89, F114 2.02, F115 2.12, F140 2.15, F120 2.17", "Zr21": "F109 1.89, F137 1.89, F138 2.05, F110 2.08, F112 2.13, F124 2.15", "Zr23": "F144 1.86, F111 2.04, F113 2.07, F116 2.07, F132 2.08, F123 2.09", "Zr26": "F89 2.03, F69 2.04, F120 2.05, F91 2.05, F67 2.09, F131 2.10, F128 2.11", "F116": "Zr23 2.07, Zr7 2.21"}, "gap_eV": {"r²SCAN+rVV10": 5.34, "HSE06-D3(BJ)": 6.87}, "dipole_e_Å": -0.05, "positions_Å": "Zr21 18.72 9.60 18.00; Zr23 11.12 11.19 16.97; Zr24 13.94 15.61 17.89; Zr26 16.74 14.57 15.05; F109 17.22 10.01 19.06; F116 12.07 10.85 15.17; F121 15.20 10.43 16.27; F129 13.27 13.93 18.42"}, {"state": "Zr(NH₂)₄", "formula": "ZrN₄H₈", "bonded_neighbours_Å": {"Zr1": "N2 2.05, N11 2.05, N8 2.05, N5 2.05"}, "bader_charges_e": {"Zr1": 2.47, "N2": -1.35, "N5": -1.35, "N8": -1.35, "N11": -1.35}, "homo_lumo_gap_eV": {"r²SCAN+rVV10": 5.01, "HSE06-D3(BJ)": 5.66}, "positions_Å": "Zr1 8.96 8.49 8.12; N2 9.77 8.70 9.99; H3 10.76 8.62 10.19; H4 9.28 8.81 10.87; N5 9.87 6.90 7.19; H6 10.14 6.05 7.67; H7 10.20 6.83 6.24; N8 9.25 10.21 7.04; H9 8.74 10.43 6.19; H10 9.83 11.00 7.26; N11 6.94 8.15 8.28; H12 6.45 7.28 8.16; H13 6.26 8.89 8.38"}, {"state": "ZrF₄", "formula": "ZrF₄", "bonded_neighbours_Å": {"Zr1": "F5 1.90, F3 1.90, F2 1.90, F4 1.90"}, "bader_charges_e": {"Zr1": 2.75, "F5": -0.69}}]}, "run_times": ["r²SCAN+rVV10 relaxation in our DFT code, with the learned potential PET-MAD choosing the steps, 19 runs (155 to 168 atoms): 52 to 220 s each on 16 vCPUs (AMD EPYC, Intel Xeon).", "r²SCAN+rVV10 single point in our DFT code, with a search for lower electronic states, 19 runs (155 to 168 atoms): 105 to 587 s each on 16 vCPUs (AMD EPYC, Intel Xeon, Intel Xeon 6975P-C).", "search for low forms with the learned potential PET-MAD and D3(BJ), 9 runs (155 to 168 atoms): 1,498 to 4,867 s each on 16 vCPUs (AMD EPYC, Intel Xeon).", "search for low forms with the learned potential PET-MAD and D3(BJ), 3 runs (155 to 160 atoms): 2,904 to 3,748 s each on 32 vCPUs (AMD EPYC).", "rev-vdW-DF2 single point in our DFT code, with a search for lower electronic states, 5 runs (155 to 168 atoms): 51 to 309 s each on 16 vCPUs (AMD EPYC, Intel Xeon).", "RPBE single point in our DFT code, with a search for lower electronic states, 5 runs (155 to 168 atoms): 42 to 126 s each on 16 vCPUs (AMD EPYC, Intel Xeon).", "HSE06-D3(BJ) single point in our DFT code, with a search for lower electronic states, 2 runs (155 to 160 atoms): 21 to 23 s each on one H200.", "ωB97M-V single point in our DFT code, with a search for lower electronic states (160 atoms): 59 s on one H200.", "HSE06-D3(BJ) single point in our DFT code, with a search for lower electronic states, 3 runs (155 to 168 atoms): 22 to 28 s each on one H100.", "ωB97M-V single point in our DFT code, with a search for lower electronic states, 4 runs (155 to 168 atoms): 62 to 80 s each on one H100.", "search for a molecule's low forms with the learned potential OrbMol-v2, 4 runs (2 to 13 atoms): 13 to 31 s each on 8 vCPUs (AMD EPYC, Intel Xeon).", "r²SCAN+rVV10 relaxation of a molecule in our DFT code, with the learned potential OrbMol-v2 choosing the steps, 4 runs (2 to 13 atoms): 12 to 31 s each on 16 vCPUs (AMD EPYC, Intel Xeon).", "r²SCAN+rVV10 single point of a molecule in our DFT code, with a search for lower electronic states, 4 runs (2 to 13 atoms): 32 to 149 s each on 8 vCPUs (AMD EPYC, Intel Xeon).", "rev-vdW-DF2 single point of a molecule in our DFT code, with a search for lower electronic states, 4 runs (2 to 13 atoms): 18 to 78 s each on 8 vCPUs (AMD EPYC, Intel Xeon).", "RPBE single point of a molecule in our DFT code, with a search for lower electronic states, 4 runs (2 to 13 atoms): 9 to 40 s each on 8 vCPUs (AMD EPYC, Intel Xeon).", "HSE06-D3(BJ) single point of a molecule in our DFT code, with a search for lower electronic states, 2 runs (2 to 4 atoms): 19 to 54 s each on 8 vCPUs (AMD EPYC, Intel Xeon).", "ωB97M-V single point of a molecule in our DFT code, with a search for lower electronic states, 2 runs (2 to 4 atoms): 66 to 191 s each on 8 vCPUs (AMD EPYC, Intel Xeon).", "HSE06-D3(BJ) single point of a molecule in our DFT code, with a search for lower electronic states (13 atoms): 55 s on 16 vCPUs (Intel Xeon).", "ωB97M-V single point of a molecule in our DFT code, with a search for lower electronic states (13 atoms): 206 s on 16 vCPUs (Intel Xeon).", "HSE06-D3(BJ) single point of a molecule in our DFT code, with a search for lower electronic states (5 atoms): 12 s on one H200.", "ωB97M-V single point of a molecule in our DFT code, with a search for lower electronic states (5 atoms): 14 s on one H200.", "r²SCAN+rVV10 single point of the bulk crystal in our DFT code, with a search for lower electronic states (30 atoms): 18 s on 16 vCPUs (AMD EPYC).", "rev-vdW-DF2 single point of the bulk crystal in our DFT code, with a search for lower electronic states (30 atoms): 11 s on 16 vCPUs (AMD EPYC).", "RPBE single point of the bulk crystal in our DFT code, with a search for lower electronic states (30 atoms): 10 s on 16 vCPUs (AMD EPYC).", "HSE06-D3(BJ) single point of the bulk crystal in our DFT code, with a search for lower electronic states (30 atoms): 23 s on one H200.", "ωB97M-V single point of the bulk crystal in our DFT code, with a search for lower electronic states (30 atoms): 36 s on one H200."]}